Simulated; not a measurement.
{"formula": "LiTl(IO3)4", "space_group": "P-1", "property": "band gap", "method": {"name": "HSE06, without phonons or spin–orbit coupling, but for the values that name the coupling", "program": "dft", "known_error": "In our tests on 150 semiconductors to which it gave 1 to 4 eV, HSE06 missed the measured gap by 0.3 eV on average, and was up to about 1 eV too narrow in ionic ones."}, "notes": ["The change that spin–orbit coupling makes to the gap is from HSE06 made self-consistent with it.", "In our tests on five halides of Tl or Pb, HSE06's gap with the coupling was 0.4 to 1.0 eV narrower than the measured one.", "Coordinates of k are in the reciprocal axes of the conventional cell."], "structure": {"cell": {"a": 4.83, "b": 6.564, "c": 8.619, "alpha": 85.42, "beta": 89.44, "gamma": 89.74}, "sites": [["Li", "1a", 0, 0, 0], ["Tl", "1c", 0, 0.5, 0], ["I", "2i", 0.0127, 0.8033, 0.6565], ["I", "2i", 0.4915, 0.7229, 0.2663], ["O", "2i", 0.1453, 0.7765, 0.8596], ["O", "2i", 0.2142, 0.0332, 0.6001], ["O", "2i", 0.2392, 0.6209, 0.5734], ["O", "2i", 0.2613, 0.2563, 0.8959], ["O", "2i", 0.2706, 0.9299, 0.1954], ["O", "2i", 0.2873, 0.5087, 0.2]], "relaxed_in": "r²SCAN+rVV10", "starting_structure": "a guess, made by putting other elements into another crystal's structure, and relaxing or resizing it with learned potentials"}, "values": {"band_gap_eV": 3.72, "gap_type": "direct", "valence_top_at": "zone-boundary point k = (0.5, 0.5, 0)", "conduction_bottom_at": "zone-boundary point k = (0.5, 0.5, 0)", "least_direct_gap_eV": 3.72, "band_gap_with_spin_orbit_eV": 3.7, "gap_type_with_spin_orbit": "indirect, but nearly direct", "least_direct_gap_with_spin_orbit_eV": 3.72}, "ground_state": {"method": "r²SCAN+rVV10", "program": "dft", "energy_above_hull_meV_per_atom": 0, "band_gap_eV": 2.81, "band_gap_with_spin_orbit_eV": 2.8, "magnetic_order": "none"}, "notes_on_the_results": {"notes": ["The conduction bands are as low at a point near k = (0.46, 0.43, −0.12), to within 0.01 eV."]}, "run_times": {"this_property": ["HSE06 single point with band energies, 2 runs (18 atoms): 17 s (36 k-points, bands at 6 k-points) and 19 s (18 k-points, bands at 2 k-points) on 16 vCPUs.", "HSE06+SOC single point with band energies (18 atoms, 18 k-points, bands at 2 k-points): 64 s on 32 vCPUs (Intel Xeon).", "Together these used 44 vCPU-minutes."]}}